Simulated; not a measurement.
{"formula": "Sr2AuAs", "space_group": "Fm-3m", "property": "lattice thermal conductivity", "of": {"temperature_K": 300}, "method": {"name": "the phonons' Boltzmann equation with three-phonon, four-phonon and isotope scattering, and wave-like tunnelling between branches, on forces from r²SCAN+rVV10", "program": "The DFT code, phono3py 4.13 and FourPhonon 1.3, with our own scripts for the force constants", "known_error": "In our test of r²SCAN near 300 K on 7 crystals with such strongly damped phonons, it was typically a factor of 1.4 from the measured value, and mostly too low."}, "notes": ["The crystal is taken as perfectly ordered, and any mixing of its elements on one kind of site, as in a solid solution, would usually lower the conductivity, and greatly if their masses differ widely.", "The conductivity is a mean over directions, for the perfect lattice as it is at 0 K, whether or not that survives to this temperature.", "The force constants were fitted to the forces in 72 randomly displaced supercells, with Born charges found by perturbation theory with r²SCAN.", "The strongest bonds set the cubic forces' share, which says little of a loosely held atom.", "The carriers' medians are weighted by the heat that each mode carries, and that of the free path needn't be the product of the other two. These medians follow whichever modes still carry the heat, so more scattering can raise them.", "Branches are counted from the lowest at each wavevector.", "The phonons' mesh has 3,375 wavevectors, and a listed mode's share of the heat is that of all its equivalent wavevectors together. The modes nearest Γ also stand for the longer waves that the mesh misses, so their shares, and those of the lowest frequencies, depend on the mesh.", "Tunnelling between branches is in the conductivity, and is left out of the shares of the heat and of the medians.", "Wavevectors q are in the reciprocal axes of the conventional cell.", "The values leave out spin–orbit coupling."], "caution": "Some of these results are doubtful; see the notes after them.", "structure": {"cell": {"a": 7.561}, "sites": [["Sr", "8c", 0.25, 0.25, 0.25], ["Au", "4a", 0, 0, 0], ["As", "4b", 0.5, 0.5, 0.5]], "relaxed_in": "r²SCAN+rVV10", "starting_structure": "a calculated one from the Materials Project"}, "values": {"conductivity_W_per_m_K": 1.4, "isotopically_pure_conductivity_W_per_m_K": 1.4, "conductivity_in_100_nm_grains_W_per_m_K": 1.1, "frequency_below_which_heat_is_carried_in_100_nm_grains_cm-1": {"50%": 92, "90%": 132}, "percent_of_heat_by_the_lowest_three_branches_in_100_nm_grains": 31, "lattice_thermal_diffusivity_mm2_per_s": 0.92, "isochoric_heat_capacity_MJ_per_m3_K": 1.5, "heat_carriers": {"median_free_path_nm": 4.1, "median_speed_km_per_s": 1.8, "median_lifetime_ps": 2.4, "percent_of_heat_capacity_that_carries_half_the_heat": 4.0}, "frequency_below_which_heat_is_carried_cm-1": {"50%": 78, "90%": 128}, "percent_of_heat_by_frequency_cm-1": {"0 to 20": 24, "20 to 40": 17, "40 to 60": 2, "60 to 80": 8, "80 to 100": 15, "100 to 120": 21, "120 to 140": 8, "over 140": 5}, "percent_of_heat_by_branch": {"1": 13, "2": 17, "3": 14, "4": 3, "5": 6, "6": 10, "7 to 12": 38}, "modes_that_carry_the_most_heat": [{"branch": 2, "at": "q = (1/15, 1/15, 1/15)", "equivalent_wavevectors": 8, "frequency_cm-1": 11, "speed_km_per_s": 2.1, "lifetime_ps": 83, "percent_of_heat": 4.9}, {"branch": 1, "at": "q = (1/15, 1/15, 1/15)", "equivalent_wavevectors": 8, "frequency_cm-1": 11, "speed_km_per_s": 2.1, "lifetime_ps": 83, "percent_of_heat": 4.9}, {"branch": 3, "at": "q = (1/15, 1/15, 1/15)", "equivalent_wavevectors": 8, "frequency_cm-1": 17, "speed_km_per_s": 3.2, "lifetime_ps": 35, "percent_of_heat": 4.9}, {"branch": 3, "at": "q = (2/15, 0, 0)", "equivalent_wavevectors": 6, "frequency_cm-1": 22, "speed_km_per_s": 3.4, "lifetime_ps": 38, "percent_of_heat": 4.0}, {"branch": 2, "at": "q = (2/15, 2/15, 0)", "equivalent_wavevectors": 12, "frequency_cm-1": 19, "speed_km_per_s": 1.9, "lifetime_ps": 64, "percent_of_heat": 3.7}, {"branch": 2, "at": "q = (1/5, 1/15, 1/15)", "equivalent_wavevectors": 24, "frequency_cm-1": 19, "speed_km_per_s": 1.8, "lifetime_ps": 18, "percent_of_heat": 1.7}, {"branch": 1, "at": "q = (1/5, 1/15, 1/15)", "equivalent_wavevectors": 24, "frequency_cm-1": 18, "speed_km_per_s": 1.8, "lifetime_ps": 17, "percent_of_heat": 1.6}, {"branch": 3, "at": "q = (1/5, 1/15, 1/15)", "equivalent_wavevectors": 24, "frequency_cm-1": 33, "speed_km_per_s": 2.6, "lifetime_ps": 7.7, "percent_of_heat": 1.5}], "heat_capacity_weighted_anharmonic_linewidth_percent_of_frequency": 4.2, "cubic_forces_at_classical_thermal_displacements_percent_of_harmonic": 22, "four_phonon_percent_of_heat_carrying_phonons_scattering": 11, "tunnelling_percent_of_conductivity": 10}, "ground_state": {"method": "r²SCAN+rVV10", "program": "dft", "energy_above_hull_meV_per_atom": 37, "magnetic_order": "none"}, "notes_on_the_results": {"notes": ["The conductivity would be 12% higher without four-phonon scattering, and 2% lower in the relaxation-time approximation.", "Our own correction for the longest sound waves, which phono3py's mesh samples poorly, gives 9% of the conductivity.", "The grains' walls are taken to scatter every phonon. The conductivity in grains includes 0.14 W/(m K) of tunnelling, which was calculated again with the walls' scattering added to the modes' widths.", "Tunnelling isn't calculated again for the mean values without four-phonon scattering and with one isotope of each element, but is held at 0.14 W/(m K).", "By the fitted force constants, the lowest optical mode at Γ is 66 cm⁻¹, with 55% of its kinetic energy on Au, 23% on As and 22% on Sr; and the lowest mode of the waves that double the cell, at L, is 40 cm⁻¹, moving the atoms mostly across the wavevector, with 92% of its kinetic energy on Au. A mode can be low because its atoms are heavy, so these shares needn't show which atom is held most loosely.", "At 300 K its phonons are strongly damped. Heat then also shifts their frequencies, which is left out, and can change the value by a third or more.", "A separate calculation of its harmonic spectrum, by frozen waves, found no imaginary mode at its own wavevectors.", "The remaining notes are on the crystal's structure and ground state.", "At its size, the gap in r²SCAN+rVV10 is typically 20 to 40% too narrow, by our tests, and can be under half the real one."]}, "run_times": {"this_property": ["Drawing of randomly displaced supercells: 1 s on 4 vCPUs (AMD EPYC).", "r²SCAN+rVV10 single point, 36 runs: from 11 s (16 atoms, 12 k-points) to 32 s (32 atoms, 6 k-points) on 4 vCPUs (AMD EPYC), summing to 13 min.", "r²SCAN+rVV10 single point, 40 runs: from 8 s (32 atoms, 2×2×2 k-mesh) to 31 s (32 atoms, 30 k-points) on 16 vCPUs, summing to 8.6 min.", "r²SCAN DFPT permittivity and Born charges with their ground state (4 atoms, 6×6×6 k-mesh, 13×13×13 k-mesh for the density and further k-points of its own for the field's response): 62 s on 4 vCPUs (AMD EPYC).", "phono3py and FourPhonon, phonon Boltzmann transport with three-phonon scattering and randomly sampled four-phonon processes, after a fit of force constants to given forces (4 atoms, 3,375 three-phonon q-points): 1.7 min on 16 vCPUs (AMD EPYC).", "Together these used 3.6 vCPU-hours."]}}